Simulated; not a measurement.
{"formula": "La8As3Te4Se", "space_group": "R-3m", "property": "electric field gradients and quadrupole couplings", "method": {"name": "r²SCAN+rVV10", "program": "dft", "known_error": "In our tests on 74 crystals, 83 quadrupole couplings of various elements lay typically 10% from the measured ones, and within 25% four times in five, though small ones can be far off."}, "notes": ["The gradients are for atoms at rest. Vzz is the tensor's principal value of largest size. A coupling is the size of eQVzz/h, for the isotope's tabulated quadrupole moment Q (Stone, IAEA, INDC(NDS)-0833, 2021). A site's number counts its element's sites in the structure's order.", "Spin–orbit coupling is left out, which can move the gradients at and beside Te. In our tests it moved some heavy elements' by next to nothing, and Bi's in Bi₂Se₃ by over half."], "caution": "Some of these results are doubtful; see the notes after them.", "values": {"sites": {"La1": {"Vzz_1e21_V_per_m2": 0.19, "asymmetry": 0.0, "isotope": "139La", "quadrupole_coupling_size_MHz": 0.94, "highest_NQR_line_MHz": 0.201}, "La2": {"Vzz_1e21_V_per_m2": 3.31, "asymmetry": 0.13, "isotope": "139La", "quadrupole_coupling_size_MHz": 16.5, "highest_NQR_line_MHz": 3.53}, "As": {"Vzz_1e21_V_per_m2": -0.78, "asymmetry": 0.92, "Vzz_axis": "at right angles to c", "isotope": "75As", "quadrupole_coupling_size_MHz": 5.87, "highest_NQR_line_MHz": 3.33}, "Te1": {"Vzz_1e21_V_per_m2": 0.81, "asymmetry": 0.0}, "Te2": {"Vzz_1e21_V_per_m2": 1.6, "asymmetry": 0.38}, "Se": {"Vzz_1e21_V_per_m2": 0.58, "asymmetry": 0.0}}}, "structure": {"cell": {"a": 8.832, "c": 22.291}, "sites": [["La", "6c", 0, 0, 0.2408], ["La", "18h", 0.1646, 0.8354, 0.0923], ["As", "9d", 0.5, 0, 0.5], ["Te", "3a", 0, 0, 0], ["Te", "9e", 0.5, 0, 0], ["Se", "3b", 0, 0, 0.5]], "relaxed_in": "r²SCAN+rVV10", "starting_structure": "a calculated one from the Alexandria database"}, "ground_state": {"method": "r²SCAN+rVV10", "program": "dft", "energy_above_hull_meV_per_atom": 0, "magnetic_order": "none"}, "notes_on_the_results": {"notes": ["By Löwdin's projections, As's p orbital along the axis of Vzz holds 1.30 electrons, and the two across it 1.31 each on average. These counts move charge from anions to cations, so they compare only between sites with like neighbours, and to about 0.03 electron. In our tests an imbalance of under 0.2 electron followed the gradient poorly.", "At La1, La2, Te1, Te2 and Se, a coarser mesh of k-points may change the gradient by up to a quarter, or by 0.04 × 10²¹ V/m² where it is small.", "Where the asymmetry is near 1, Vzz's sign and axis say little."]}, "run_times": {"this_property": ["r²SCAN+rVV10 single point with electric field gradients, 2 runs (16 atoms): 21 s (6×6×6 k-mesh) and 26 s (432 k-points) on 16 vCPUs (AMD EPYC).", "r²SCAN+rVV10 single point (16 atoms, 432 k-points): 39 s on 16 vCPUs (AMD EPYC).", "Together these used 23 vCPU-minutes."]}}